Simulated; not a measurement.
{"material": "Pt(001) on MgWO₄(010) (wolframite structure)", "family": "metal films on oxides and halides", "design": {"metal": "Pt(001)", "substrate": "MgWO4(010)"}, "interface": "Pt(001) on MgWO₄(010) (wolframite structure)", "metal_structure": "fcc", "model": "A clean film on a clean face, at 0 K. It is strained to a common cell with at least six of its atoms to a layer, and never to a smaller one or a multiple of that, even where the two lattices match, so it usually meets the face at many different sites. The work of adhesion is the work to part them, or twice the metal's surface energy if that is less. The contact angle follows from it by the Young–Dupré equation.", "method": "r²SCAN+rVV10 with PAW at 450 eV, in the DFT code. The learned potential PET-MAD searched for the face's reconstruction and the film's placing, and DFT relaxed the lowest that it found, with the ceramic's lower half held and the film's outer layers rigid. There is no dipole correction. Each material's crystal and surface energy, and an insulator's band edges, were calculated once beforehand, and aren't among this design's timed runs.", "check_against_measurements": {"summary": "The work of adhesion was compared with published wetting, mostly read at second hand (Harding 1970, Ogino 1973, Li 1992, Gladkikh 2015, and others). Nearly all is of liquid drops, whose works were divided by 0.78, the median ratio of the liquids' measured tensions to the calculated surface energies. On 46 pairs, changes were 0.73 J/m² off, against 0.84 for predicting none, but changes of substrate alone were no better than predicting none, and Fe, Co and Ni on silica came out about 1 J/m² too low. So the least change is supported only for a change of metal. A single contact angle, fitted to all pairs, does better, at 0.60. Pairs that reacted in the laboratory were left out, though some are allowed here, such as Ti on MgO. The angle was not scored, and the height and the barrier are unchecked. Three pairs that were found later, on Y₂O₃ and BaTiO₃, were missed by 0.4 to 0.6 J/m², and leave those figures nearly as they are. Only 16 of the listed crystals were compared, so the rest are unchecked, as are films of Sb, Bi and compounds.", "properties": {"work of adhesion": {"bar": "missed, with an error in a change of 0.73 J/m² where at most 0.45 was allowed, and 73% of signs right where 80% were needed", "least_change_taken_as_resolved": "0.8 J/m²"}}, "failed": {"a work of adhesion's change between two substrates": "an error in a change of 0.68 J/m², against a bar of 0.45 and 0.60 for predicting no change"}}, "warnings": ["There is no Hubbard U, and no spin unless the metal is a magnet, so electrons that pass to the oxide's cations are poorly described."], "work_of_adhesion_J_per_m2": 0.75, "work_to_part_J_per_m2": 0.75, "work_to_part_before_sides_relax_J_per_m2": 1.02, "work_to_part_by_PET_MAD_J_per_m2": 0.3, "given_back_as_sides_relax_J_per_m2": {"film": 0.14, "ceramic": 0.13}, "contact_angle_degrees": 134, "metal_surface_energy_J_per_m2": 2.5, "ceramic_surface_energy_mean_of_both_faces_J_per_m2": 0.84, "first_layer_above_highest_ceramic_atom_angstrom": 2.23, "first_layer_to_nearest_ceramic_atom": {"Pt–O": {"least_angstrom": 2.14, "mean_angstrom": 2.7, "film_atoms": 12, "film_atoms_near_the_least": 4, "near_means_within_angstrom": 0.35}, "Pt–Mg": {"least_angstrom": 2.81, "mean_angstrom": 3.24, "film_atoms": 12, "film_atoms_near_the_least": 6, "near_means_within_angstrom": 0.35}, "Pt–W": {"least_angstrom": 3.44, "mean_angstrom": 3.94, "film_atoms": 12, "film_atoms_near_the_least": 4, "near_means_within_angstrom": 0.35}}, "in_the_top_angstrom_of_a_cell_of_the_bare_face": "2 O and 1 Mg", "area_angstrom2": 91.7, "film_principal_strains": [0.0566, -0.0615], "angle_as_laid_between_film_shortest_in_plane_bond_and_face_shortest_repeat_degrees": 27.6, "k_mesh": [3, 3, 1], "electron_barrier_with_HSE06_edges_eV": 1.61, "ceramic_HSE06_gap_on_its_mesh_eV": 4.88, "barrier_range_over_the_middle_atoms_eV": 0.2, "barrier_definition": "The bulk's HSE06 conduction edge, lined up on the electrostatic potential at the slab's middle atoms, less the slab's r²SCAN+rVV10 Fermi level. The range is the span of those atoms' line-ups. That span is between single sites of a thin, relaxed slab, and isn't the mean's error. In 173 test designs the innermost atoms alone moved the mean by at most about 0.25 eV.", "bulk_HSE06_and_r2SCAN_edges_seconds_on_16_CPUs": 31, "crystals": ["MgWO₄ is indexed in P2/c, with a = 4.668 Å, b = 5.663 Å, c = 4.911 Å, β = 90.5°, as DFT relaxed it. It started from the Crystallography Open Database's entry 9013903, which PET-MAD relaxed first."], "structure_relaxed_by_PET_MAD": {"cell_angstrom": [[-9.821, 0.0, 0.0], [-4.834, -9.337, 0.0], [0.0, 0.0, 29.31]], "elements": ["O", "O", "O", "O", "O", "O", "O", "O", "Mg", "Mg", "Mg", "Mg", "W", "W", "W", "W", "O", "O", "O", "O", "O", "O", "O", "O", "O", "O", "O", "O", "O", "O", "O", "O", "W", "W", "W", "W", "Mg", "Mg", "Mg", "Mg", "O", "O", "O", "O", "O", "O", "O", "O", "O", "O", "O", "O", "O", "O", "O", "O", "Mg", "Mg", "Mg", "Mg", "W", "W", "W", "W", "O", "O", "O", "O", "O", "O", "O", "O", "O", "O", "O", "O", "O", "O", "O", "O", "W", "W", "W", "W", "Mg", "Mg", "Mg", "Mg", "O", "O", "O", "O", "O", "O", "O", "O", "Pt", "Pt", "Pt", "Pt", "Pt", "Pt", "Pt", "Pt", "Pt", "Pt", "Pt", "Pt", "Pt", "Pt", "Pt", "Pt", "Pt", "Pt", "Pt", "Pt", "Pt", "Pt", "Pt", "Pt", "Pt", "Pt", "Pt", "Pt", "Pt", "Pt", "Pt", "Pt", "Pt", "Pt", "Pt", "Pt", "Pt", "Pt", "Pt", "Pt", "Pt", "Pt", "Pt", "Pt", "Pt", "Pt", "Pt", "Pt"], "positions_angstrom": [[-6.975, -3.45, 5.506], [-2.065, -3.45, 5.506], [-6.937, -8.118, 5.506], [-11.848, -8.118, 5.506], [-5.238, -1.196, 5.5], [-10.149, -1.196, 5.5], [-5.2, -5.864, 5.5], [-10.111, -5.864, 5.5], [-8.542, -4.656, 6.029], [-3.632, -4.656, 6.029], [-8.504, -9.325, 6.029], [-13.414, -9.325, 6.029], [-6.108, -2.318, 6.571], [-11.018, -2.318, 6.571], [-6.07, -6.986, 6.571], [-10.98, -6.986, 6.571], [-9.509, -3.357, 7.076], [-4.599, -3.357, 7.076], [-9.471, -8.025, 7.076], [-4.56, -8.025, 7.076], [-7.623, -1.295, 7.076], [-2.712, -1.295, 7.076], [-7.585, -5.964, 7.076], [-12.495, -5.964, 7.076], [-5.192, -1.312, 8.261], [-10.103, -1.312, 8.261], [-5.154, -5.981, 8.261], [-10.065, -5.981, 8.261], [-7.042, -3.351, 8.265], [-2.131, -3.351, 8.265], [-7.003, -8.019, 8.265], [-11.914, -8.019, 8.265], [-8.571, -2.337, 8.715], [-3.661, -2.337, 8.715], [-8.533, -7.005, 8.715], [-13.444, -7.005, 8.715], [-6.1, -4.668, 9.537], [-11.011, -4.668, 9.537], [-1.228, 0.0, 9.537], [-6.138, 0.0, 9.537], [-7.842, -1.134, 9.818], [-2.931, -1.134, 9.818], [-7.804, -5.802, 9.818], [-12.714, -5.802, 9.818], [-9.307, -3.535, 9.818], [-4.396, -3.535, 9.818], [-9.269, -8.203, 9.818], [-4.358, -8.203, 9.818], [-6.86, -3.535, 11.22], [-1.918, -3.536, 11.198], [-6.82, -8.193, 11.209], [-11.731, -8.192, 11.194], [-5.4, -1.132, 11.201], [-10.287, -1.124, 11.221], [-5.354, -5.804, 11.221], [-10.253, -5.8, 11.218], [-8.554, -4.662, 11.47], [-3.643, -4.66, 11.438], [-3.687, -0.012, 11.455], [-8.59, -0.008, 11.473], [-6.099, -2.344, 12.313], [-1.193, -2.345, 12.309], [-6.08, -7.01, 12.316], [-11.014, -6.996, 12.302], [-9.457, -3.32, 12.77], [-4.561, -3.343, 12.708], [-9.468, -8.025, 12.759], [-4.544, -8.006, 12.777], [-7.638, -1.295, 12.792], [-2.737, -1.324, 12.724], [-7.631, -5.984, 12.783], [-12.548, -5.972, 12.727], [-5.176, -1.304, 13.94], [-10.077, -1.264, 13.996], [-5.177, -5.951, 13.99], [-10.057, -5.949, 13.968], [-7.015, -3.341, 14.004], [-2.073, -3.348, 13.957], [-7.006, -8.049, 13.956], [-11.925, -8.003, 13.942], [-8.549, -2.286, 14.425], [-3.627, -2.317, 14.388], [-8.548, -7.014, 14.361], [-3.62, -6.932, 14.405], [-6.1, -4.645, 15.214], [-10.96, -4.62, 15.172], [-1.206, 0.035, 15.173], [-6.142, 0.002, 15.023], [-7.739, -1.152, 15.597], [-2.822, -1.174, 15.487], [-7.696, -5.962, 15.57], [-12.562, -5.812, 15.453], [-9.358, -3.451, 15.506], [-4.437, -3.496, 15.432], [-9.419, -8.147, 15.496], [-4.409, -8.066, 15.592], [-17.076, -6.772, 17.603], [-14.883, -5.422, 17.904], [-12.614, -3.888, 17.957], [-18.928, -10.916, 17.95], [-16.387, -9.356, 17.961], [-13.838, -7.961, 17.765], [-11.379, -6.265, 17.872], [-18.845, -4.716, 17.952], [-16.385, -3.239, 17.918], [-15.154, -11.709, 17.955], [-12.01, -9.991, 17.621], [-19.339, -8.246, 17.616], [-19.428, -6.703, 19.831], [-16.98, -5.132, 19.877], [-14.534, -3.591, 19.892], [-20.659, -10.589, 19.91], [-18.245, -9.023, 19.894], [-15.754, -7.468, 19.805], [-13.255, -5.97, 19.893], [-10.85, -4.361, 19.91], [-8.402, -2.774, 19.846], [-16.948, -11.33, 19.883], [-14.43, -9.776, 19.813], [-12.031, -8.282, 19.733], [-17.602, -7.124, 21.847], [-15.159, -5.568, 21.847], [-12.717, -4.012, 21.847], [-18.798, -11.015, 21.847], [-16.355, -9.458, 21.847], [-13.913, -7.902, 21.847], [-11.47, -6.346, 21.847], [-18.849, -4.79, 21.847], [-16.406, -3.234, 21.847], [-15.108, -11.793, 21.847], [-12.666, -10.236, 21.847], [-20.044, -8.68, 21.847], [-19.447, -6.735, 23.81], [-17.004, -5.179, 23.81], [-14.562, -3.623, 23.81], [-20.642, -10.626, 23.81], [-18.2, -9.069, 23.81], [-15.757, -7.513, 23.81], [-13.315, -5.957, 23.81], [-10.872, -4.401, 23.81], [-8.43, -2.845, 23.81], [-16.953, -11.404, 23.81], [-14.511, -9.848, 23.81], [-12.068, -8.291, 23.81]]}, "structure_relaxed_by_DFT": {"cell_angstrom": [[-9.821, 0.0, 0.0], [-4.834, -9.337, 0.0], [0.0, 0.0, 29.31]], "elements": ["O", "O", "O", "O", "O", "O", "O", "O", "Mg", "Mg", "Mg", "Mg", "W", "W", "W", "W", "O", "O", "O", "O", "O", "O", "O", "O", "O", "O", "O", "O", "O", "O", "O", "O", "W", "W", "W", "W", "Mg", "Mg", "Mg", "Mg", "O", "O", "O", "O", "O", "O", "O", "O", "O", "O", "O", "O", "O", "O", "O", "O", "Mg", "Mg", "Mg", "Mg", "W", "W", "W", "W", "O", "O", "O", "O", "O", "O", "O", "O", "O", "O", "O", "O", "O", "O", "O", "O", "W", "W", "W", "W", "Mg", "Mg", "Mg", "Mg", "O", "O", "O", "O", "O", "O", "O", "O", "Pt", "Pt", "Pt", "Pt", "Pt", "Pt", "Pt", "Pt", "Pt", "Pt", "Pt", "Pt", "Pt", "Pt", "Pt", "Pt", "Pt", "Pt", "Pt", "Pt", "Pt", "Pt", "Pt", "Pt", "Pt", "Pt", "Pt", "Pt", "Pt", "Pt", "Pt", "Pt", "Pt", "Pt", "Pt", "Pt", "Pt", "Pt", "Pt", "Pt", "Pt", "Pt", "Pt", "Pt", "Pt", "Pt", "Pt", "Pt"], "positions_angstrom": [[-6.975, -3.45, 5.506], [-2.065, -3.45, 5.506], [-6.937, -8.118, 5.506], [-11.848, -8.118, 5.506], [-5.238, -1.196, 5.5], [-10.149, -1.196, 5.5], [-5.2, -5.864, 5.5], [-10.111, -5.864, 5.5], [-8.542, -4.656, 6.029], [-3.632, -4.656, 6.029], [-8.504, -9.325, 6.029], [-13.414, -9.325, 6.029], [-6.108, -2.318, 6.571], [-11.018, -2.318, 6.571], [-6.07, -6.986, 6.571], [-10.98, -6.986, 6.571], [-9.509, -3.357, 7.076], [-4.599, -3.357, 7.076], [-9.471, -8.025, 7.076], [-4.56, -8.025, 7.076], [-7.623, -1.295, 7.076], [-2.712, -1.295, 7.076], [-7.585, -5.964, 7.076], [-12.495, -5.964, 7.076], [-5.192, -1.312, 8.261], [-10.103, -1.312, 8.261], [-5.154, -5.981, 8.261], [-10.065, -5.981, 8.261], [-7.042, -3.351, 8.265], [-2.131, -3.351, 8.265], [-7.003, -8.019, 8.265], [-11.914, -8.019, 8.265], [-8.571, -2.337, 8.715], [-3.661, -2.337, 8.715], [-8.533, -7.005, 8.715], [-13.444, -7.005, 8.715], [-6.1, -4.668, 9.537], [-11.011, -4.668, 9.537], [-1.228, 0.0, 9.537], [-6.138, 0.0, 9.537], [-7.842, -1.134, 9.818], [-2.931, -1.134, 9.818], [-7.804, -5.802, 9.818], [-12.714, -5.802, 9.818], [-9.307, -3.535, 9.818], [-4.396, -3.535, 9.818], [-9.269, -8.203, 9.818], [-4.358, -8.203, 9.818], [-6.867, -3.538, 11.215], [-1.922, -3.532, 11.191], [-6.825, -8.196, 11.205], [-11.728, -8.195, 11.187], [-5.401, -1.139, 11.19], [-10.286, -1.127, 11.203], [-5.362, -5.802, 11.207], [-10.257, -5.802, 11.2], [-8.561, -4.664, 11.485], [-3.644, -4.657, 11.452], [-3.692, -0.007, 11.47], [-8.592, -0.0, 11.491], [-6.11, -2.341, 12.31], [-1.2, -2.333, 12.305], [-6.095, -6.998, 12.312], [-11.016, -6.991, 12.299], [-9.464, -3.328, 12.755], [-4.567, -3.347, 12.702], [-9.47, -8.027, 12.74], [-4.555, -8.006, 12.752], [-7.648, -1.303, 12.775], [-2.746, -1.324, 12.71], [-7.65, -5.997, 12.762], [-12.559, -5.978, 12.706], [-5.199, -1.316, 13.927], [-10.1, -1.275, 13.965], [-5.203, -5.96, 13.971], [-10.086, -5.965, 13.95], [-7.029, -3.355, 13.993], [-2.089, -3.357, 13.938], [-7.021, -8.056, 13.958], [-11.94, -8.019, 13.921], [-8.572, -2.32, 14.404], [-3.643, -2.34, 14.375], [-8.569, -7.037, 14.364], [-3.643, -6.958, 14.38], [-6.109, -4.658, 15.239], [-10.997, -4.646, 15.17], [-1.225, 0.01, 15.175], [-6.184, -0.025, 15.016], [-7.791, -1.165, 15.573], [-2.864, -1.178, 15.461], [-7.751, -5.92, 15.521], [-12.605, -5.819, 15.416], [-9.395, -3.464, 15.487], [-4.444, -3.505, 15.429], [-9.456, -8.171, 15.474], [-4.418, -8.099, 15.55], [-17.125, -6.86, 17.563], [-14.969, -5.445, 17.887], [-12.631, -3.922, 17.88], [-18.879, -10.93, 17.912], [-16.328, -9.392, 17.948], [-13.868, -7.95, 17.754], [-11.337, -6.243, 17.836], [-18.815, -4.737, 17.913], [-16.382, -3.216, 17.896], [-15.17, -11.76, 17.895], [-12.076, -9.99, 17.594], [-19.428, -8.279, 17.602], [-19.404, -6.716, 19.794], [-16.978, -5.145, 19.82], [-14.513, -3.598, 19.824], [-20.63, -10.589, 19.835], [-18.196, -9.021, 19.831], [-15.722, -7.468, 19.77], [-13.247, -5.966, 19.808], [-10.844, -4.37, 19.847], [-8.402, -2.782, 19.784], [-16.938, -11.352, 19.824], [-14.402, -9.795, 19.758], [-12.004, -8.274, 19.688], [-17.583, -7.137, 21.747], [-15.14, -5.581, 21.747], [-12.698, -4.024, 21.747], [-18.779, -11.027, 21.747], [-16.336, -9.471, 21.747], [-13.894, -7.915, 21.747], [-11.451, -6.359, 21.747], [-18.83, -4.802, 21.747], [-16.387, -3.246, 21.747], [-15.09, -11.805, 21.747], [-12.647, -10.249, 21.747], [-20.026, -8.693, 21.747], [-19.428, -6.748, 23.71], [-16.985, -5.192, 23.71], [-14.543, -3.635, 23.71], [-20.624, -10.638, 23.71], [-18.181, -9.082, 23.71], [-15.738, -7.526, 23.71], [-13.296, -5.97, 23.71], [-10.853, -4.414, 23.71], [-8.411, -2.857, 23.71], [-16.934, -11.416, 23.71], [-14.492, -9.86, 23.71], [-12.049, -8.304, 23.71]]}, "run_times": ["search of a film's placings with PET-MAD (144 atoms): 184 s on 16 vCPUs (AMD EPYC).", "r²SCAN+rVV10 relaxation of a slab, 5 runs (48 to 144 atoms): 32 to 407 s each on 16 vCPUs (AMD EPYC, Intel Xeon).", "r²SCAN+rVV10 levels of a slab (144 atoms): 192 s on 16 vCPUs (AMD EPYC)."]}